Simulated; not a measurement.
{"formula": "Ba2Mg15Zn2", "space_group": "R-3m", "property": "relaxed structure and formation energy", "method": {"name": "r²SCAN", "program": "dft", "known_error": "On alloys and other crystals with few anions or none in our tests, it missed measured formation enthalpies by 0.05 eV per atom and volumes by 1.5% on average. Its competing phases and elements may have used any of our builds. Put on one zero, their energies agreed within 0.13 meV per atom in nine of ten, but about one magnetic run in fifty ended in another state."}, "notes": ["A learned potential took the relaxation's first steps, and DFT finished it. No distortion of lower symmetry was looked for, except any that an order of spins or orbitals brings, so the crystal may be unstable against one.", "The hull is built from a list of measured and predicted phases of these elements, in the same method. Most of those were relaxed by a learned potential and then loosely by DFT, which in a few left the potential's cell as it was.", "The states at the Fermi level are averaged over about 0.1 eV.", "A label such as Mg1 counts that element's sites, in the structure's order.", "The formation energy is relative to bcc Ba, hcp Mg and hcp Zn.", "Our list of phases has no other structure of this formula, so none was compared."], "values": {"formation_energy_eV_per_atom": -0.039, "energy_above_hull_meV_per_atom": 60, "cohesive_energy_eV_per_atom": 1.76, "band_gap_eV": 0.0, "states_at_fermi_level_per_eV_per_atom": 0.48, "unenhanced_sommerfeld_coefficient_mJ_per_K2_per_mol_of_atoms": 1.13, "density_g_per_cm3": 2.64, "volume_Å3_per_atom": 25.54, "magnetic_order": "none", "dimensions_of_bonding": 3, "is_polar": false, "nearest_neighbours_Å": {"Zn–Zn": 2.73, "Mg–Mg": 3.0, "Ba–Mg": 3.75}, "neighbours": {"Ba": "18 Mg at 3.75 to 4.11 Å and 1 Zn at 3.76 Å", "Mg1": "8 Mg (4 at 3.00 and 4 at 3.01 Å), 2 Zn at 3.25 Å and 2 Ba at 3.96 Å [icosahedron]", "Mg2": "8 Mg at 3.00 to 3.25 Å, 2 Zn at 3.30 Å and 2 Ba at 3.75 Å [distorted icosahedron]", "Mg3": "8 Mg at 3.01 to 3.25 Å, 1 Zn at 3.29 Å and 3 Ba (1 at 3.81, 1 at 3.86 and 1 at 4.11 Å) [distorted icosahedron]", "Zn": "1 Zn at 2.73 Å, 12 Mg (3 at 3.25, 3 at 3.29 and 6 at 3.30 Å) and 1 Ba at 3.76 Å"}, "lowest_mixture_of_other_formulas": [{"formula": "BaMg9Zn2", "space_group": "I4_1/amd", "share_of_atoms": 0.632, "formation_energy_eV_per_atom": -0.113, "structure_is_from": "Alexandria"}, {"formula": "Ba2Mg17", "space_group": "R-3m", "share_of_atoms": 0.232, "formation_energy_eV_per_atom": -0.068, "structure_is_from": "the Materials Project"}, {"formula": "Ba6Mg23", "space_group": "Fm-3m", "share_of_atoms": 0.136, "formation_energy_eV_per_atom": -0.084, "structure_is_from": "the Materials Project"}], "energy_above_that_mixture_meV_per_atom": 60}, "structure": {"cell": {"a": 10.467, "c": 15.342}, "sites": [["Ba", "6c", 0, 0, 0.3338], ["Mg", "9d", 0.5, 0, 0.5], ["Mg", "18f", 0.2874, 0, 0], ["Mg", "18h", 0.1647, 0.8353, 0.1791], ["Zn", "6c", 0, 0, 0.0888]], "relaxed_in": "r²SCAN", "before_relaxation": {"source": "a calculated one from the Alexandria database", "space_group": "R-3m", "cell": {"a": 10.488, "c": 15.372}, "sites": [["Ba", "6c", 0, 0, 0.3336], ["Mg", "9d", 0.5, 0, 0.5], ["Mg", "18f", 0.2896, 0, 0], ["Mg", "18h", 0.1652, 0.8348, 0.1798], ["Zn", "6c", 0, 0, 0.0913]]}}, "notes_on_the_results": {"notes": ["No moments survive from a start with parallel spins."]}, "run_times": {"relaxation_and_ground_state": ["The learned potential PET-MAD, first guess at the structure, which DFT may not use (19 atoms): 12 s on 4 vCPUs (AMD EPYC).", "r²SCAN single point, 2 runs (19 atoms): 16 s (80 k-points, light settings) and 35 s (3×3×3 k-mesh, spin-polarised) on 4 vCPUs (Intel Xeon).", "r²SCAN single point, 2 runs (19 atoms): 12 s (200 k-points) and 12 s (80 k-points, spin-polarised, light settings) on 16 vCPUs (Intel Xeon).", "r²SCAN relaxation (19 atoms, 108 k-points, 5 steps): 29 s on 16 vCPUs (Intel Xeon).", "r²SCAN single point with band energies (19 atoms, 108 k-points, bands at 69 k-points): 10 s on 16 vCPUs (AMD EPYC).", "Together these used 21 vCPU-minutes."]}}